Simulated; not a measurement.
{"formula": "ZnGeP2", "space_group": "I-42d", "property": "effective masses", "method": {"name": "r²SCAN without spin–orbit coupling or phonons, as the bare bands' conductivity masses, averaged over each edge's carriers at 300 K", "program": "The DFT code and BoltzTraP2 26.3.1", "known_error": "In our tests against HSE06 with spin–orbit coupling, r²SCAN's mean masses were 8% off for the electrons of 12 semiconductors and 13% off for the holes of nine, which were mostly too light."}, "notes": ["A carrier's mass is the harmonic mean over directions.", "The distance to the next band is the least at one k-point, among the states within 0.1 eV of the edge.", "Coordinates of k are in the reciprocal axes of the conventional cell.", "The remaining notes are on the crystal's structure and ground state.", "The gap in r²SCAN is typically 20 to 30% too narrow, by our tests."], "caution": "The crystal's structure or ground state is in some doubt; see the notes after the results.", "values": {"electron_mass_mₑ": 0.41, "electron_masses_by_direction_mₑ": {"in the ab plane": 0.48, "along c": 0.32}, "electron_density_of_states_mass_mₑ": 1.1, "effective_density_of_conduction_states_at_300_K_per_cm3": 3e+19, "conduction_bottom_at": "near k = (0.14, 0, 1)", "distance_to_the_next_conduction_band_eV": 0.0, "hole_mass_mₑ": 0.39, "hole_masses_by_direction_mₑ": {"in the ab plane": 0.41, "along c": 0.37}, "hole_density_of_states_mass_mₑ": 0.53, "effective_density_of_valence_states_at_300_K_per_cm3": 9.6e+18, "valence_top_at": "Γ", "distance_to_the_next_valence_band_eV": 0.01}, "measured": ["Measured: hole mass 0.5 m_e (260 to 430 K, transport).", "Measured: hole mass 0.5 m_e (chalcopyrite)."], "structure": {"cell": {"a": 5.447, "c": 10.73}, "sites": [["Zn", "4a", 0, 0, 0], ["Ge", "4b", 0, 0, 0.5], ["P", "8d", 0.2542, 0.25, 0.125]], "relaxed_in": "r²SCAN", "starting_structure": "a measured one from the Crystallography Open Database"}, "ground_state": {"method": "r²SCAN", "program": "dft", "energy_above_hull_meV_per_atom": 0, "magnetic_order": "none"}, "notes_on_the_results": {"notes": ["The remaining notes are on the crystal's structure and ground state.", "Learned potentials relaxed some other structures of this formula and put them higher, and DFT didn't calculate them, so one may still be lower."]}, "run_times": {"this_property": ["r²SCAN single point with band energies, 2 runs (8 atoms, 75 k-points): 3 s (bands at 1 k-point) and 6 s (bands at 46 k-points) on 4 vCPUs (AMD EPYC).", "r²SCAN single point with band energies, 5 runs (8 atoms, 75 k-points): from 7 s (bands at 208 k-points) to 22 s (bands at 250 k-points) on 16 vCPUs, summing to 68 s.", "BoltzTraP2, band interpolation and Boltzmann transport (8 atoms, 7 bands, 720 irreducible k-points): 42 s on 4 vCPUs (AMD EPYC).", "Together these used 22 vCPU-minutes."]}}